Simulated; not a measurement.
{"formula": "Mo2NCl7", "space_group": "P-1", "property": "refractive index and optical absorption", "method": {"name": "r²SCAN+U+rVV10 by independent particles, moved to HSE06's gap, without excitons, local fields, phonons or spin–orbit coupling", "program": "dft", "known_error": "We have no test on magnets, and in our tests on 54 other crystals with direct gaps over 1.2 eV, it missed the refractive index measured below the gap by 3% on average."}, "notes": ["In a magnet one shift for all transitions is crude, and those within an ion's own shell, which colour many such crystals, are missing. Local fields would lower the index and the absorption most for light polarised perpendicular to its chains.", "The onsets share the error of HSE06's gap. In our one test on a magnet of a 4d or 5d metal HSE06's gap was about 2 eV wider than the measured one, and in 44 magnetic insulators of 3d metals it missed by 0.7 eV on average.", "The remaining notes are on the crystal's structure and ground state.", "r²SCAN+U+rVV10 can choose the wrong magnetic order, or give one to a crystal that really has none."], "caution": "Some of these results are doubtful; see the notes after them.", "values": {"refractive_index_at_long_wavelengths": 2.22, "electronic_permittivity": 4.91, "refractive_index_at_589_nm": 2.34, "refractive_index_at_589_nm_by_polarisation": {"at 35° from b": 2.21, "at 43° from c": 2.37, "at 34° from a": 2.42}, "birefringence_at_long_wavelengths": 0.078, "birefringence_at_589_nm": 0.202, "abbe_number": null, "onset_of_direct_absorption_at_1_per_μm_eV": 1.61, "onset_above_band_gap_eV": 0.16, "onset_of_direct_absorption_at_10_per_μm_eV": 2.59, "direct_absorption_at_589_nm_per_μm": 1.1, "efficiency_of_an_ideal_solar_cell_0.5_μm_thick_by_direct_absorption_percent": 23.5}, "structure": {"cell": {"a": 9.055, "b": 10.03, "c": 12.803, "alpha": 101.59, "beta": 110.77, "gamma": 99.58}, "sites": [["Mo", "2i", 0.0287, 0.4249, 0.2313], ["Mo", "2i", 0.1318, 0.9265, 0.8323], ["Mo", "2i", 0.3562, 0.0702, 0.6745], ["Mo", "2i", 0.4494, 0.5687, 0.2699], ["N", "2i", 0.2535, 0.0044, 0.7502], ["N", "2i", 0.2514, 0.5027, 0.2506], ["Cl", "2i", 0.0331, 0.9247, 0.1924], ["Cl", "2i", 0.0213, 0.2232, 0.0811], ["Cl", "2i", 0.0567, 0.5736, 0.4001], ["Cl", "2i", 0.0844, 0.4589, 0.8981], ["Cl", "2i", 0.0958, 0.2493, 0.347], ["Cl", "2i", 0.1758, 0.956, 0.4907], ["Cl", "2i", 0.2528, 0.7251, 0.8103], ["Cl", "2i", 0.2481, 0.2748, 0.6845], ["Cl", "2i", 0.327, 1.0434, 1.0118], ["Cl", "2i", 0.4047, 0.7493, 0.1562], ["Cl", "2i", 0.422, 0.5461, 0.6055], ["Cl", "2i", 0.4487, 0.4335, 0.1047], ["Cl", "2i", 0.4641, 0.0652, 0.3106], ["Cl", "2i", 0.4823, 0.7729, 0.4213]], "relaxed_in": "r²SCAN+U+rVV10 (U = 2.7 eV on Mo)", "starting_structure": "a measured one from the Crystallography Open Database"}, "ground_state": {"method": "r²SCAN+U+rVV10", "program": "dft", "energy_above_hull_meV_per_atom": 229, "magnetic_order": "ferromagnetic"}, "notes_on_the_results": {"notes": ["Every transition is moved up by 0.34 eV, which makes the least direct gap 1.45 eV, as in HSE06. That is also its band gap.", "The transition across r²SCAN+U+rVV10's least direct gap, at Γ, is forbidden or nearly so: its Kane energy 2|p|²/m is under 0.01 eV. The first transition at that point whose mean Kane energy is 1 eV or more lies 1.22 eV higher.", "The polarisations' onsets lie close together: their spread, from where one reaches 1 per μm to where all do, is 0.07 eV.", "Up to 8 eV, the mean ε₂, smoothed by 0.1 eV, has peaks of 0.69 at 1.8 eV, 4.9 at 3.7 eV and 4.8 at 5.8 eV.", "Light of 589 nm lies above the direct gap, so the index there is the real part of a complex one, which we haven't tested and which can change fast with the wavelength. The mean index rises by 0.3249 from 656 to 486 nm, for an Abbe number of 4.1, which doesn't count, since the crystal absorbs at or near those wavelengths.", "Sunlight (AM1.5G) offers 31.0 mA/cm² above the band gap of 1.45 eV, of which a film 500 nm thick on a mirror, with no reflection at its front, absorbs 22.4. With only the radiative loss of a perfect absorber with that gap, a film's efficiency would be 23.5%.", "The remaining notes are on the crystal's structure and ground state.", "The crystal's relaxation moved far from the starting structure.", "A U works against bonds between atoms of Mo or W, and favours moments in their place. In this crystal, atoms of Mo or W have moments, and their polyhedra share edges or faces. Not all such neighbours really bond. But if these do, their moments, their couplings and the gap may be false, and a form with shorter bonds may be more stable.", "The gap in r²SCAN+U+rVV10 may be too narrow, but a U on Mo or W can also open a gap in a crystal that is really a metal."]}, "run_times": {"this_property": ["HSE06 single point with band energies, 2 runs (40 atoms, 6 k-points, bands at 7 k-points, spin-polarised): 1.7 to 1.8 min each on 32 vCPUs (AMD EPYC).", "PBEsol+U single point, 2 runs (40 atoms, 4 k-points, spin-polarised): 26 to 28 s each on 4 vCPUs (AMD EPYC).", "PBEsol+U search for the lowest filling of the orbitals (40 atoms, 4 k-points, spin-polarised, light settings): 5.2 min on 4 vCPUs (AMD EPYC).", "r²SCAN+U+rVV10 single point with independent-particle optics (40 atoms, 48 k-points, 393 bands, k·p interpolation between the k-points, spin-polarised): 5.8 min on 16 vCPUs (AMD EPYC).", "r²SCAN+U+rVV10 single point with independent-particle optics (40 atoms, 48 k-points, 1 k-point for the optics, 100 empty bands, spin-polarised): 4.0 min on 16 vCPUs (AMD EPYC).", "Together these used 4.9 vCPU-hours."]}}